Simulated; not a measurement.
{"formula": "Ag5Sb3", "space_group": "Cmmm", "property": "Bader charges", "method": {"name": "r²SCAN, with Bader's analysis of the density", "program": "our DFT code", "known_error": "In our tests on over 100 crystals, our DFT code's and VASP's mean charges of an element differed by 0.01 e in the median, and by about 0.3 e at most, in perchlorates, where our DFT code's match a calculation with all the electrons."}, "notes": ["Sites are numbered by element in the order of the structure's list, and are given only where an element's atoms differ by 0.05 e or more.", "A Bader charge is not an oxidation state: in a salt it's usually smaller, and in an alloy it also counts how the atoms share the space.", "Our own script averages the atoms' charges, and gives any maximum of the density on a bond between two like atoms of a non-metal or metalloid to those atoms.", "Electrons between the atoms, as in an electride, count as an atom's unless the density has a maximum there.", "The values leave out spin–orbit coupling."], "values": {"mean_charges_e": {"Ag": 0.02, "Sb": -0.04}, "charges_of_unlike_sites_e": {"Ag1": -0.04, "Ag2": 0.05, "Ag3": 0.02}, "mean_basin_volumes_Å3": {"Ag": 18.9, "Sb": 24.6}}, "structure": {"cell": {"a": 8.681, "b": 9.024, "c": 4.299}, "sites": [["Ag", "2a", 0, 0, 0], ["Ag", "4e", 0.25, 0.25, 0], ["Ag", "4h", 0.2466, 0, 0.5], ["Sb", "2b", 0.5, 0, 0], ["Sb", "4j", 0, 0.2266, 0.5]], "relaxed_in": "r²SCAN", "starting_structure": "a calculated one from the Alexandria database"}, "ground_state": {"method": "r²SCAN", "program": "our DFT code", "energy_above_hull_meV_per_atom": 145, "magnetic_order": "none"}, "run_times": {"this_property": ["Our DFT code, r²SCAN single point with Bader charges (8 atoms, 512 k-points): 47 s on 4 vCPUs (Intel Xeon)."]}}